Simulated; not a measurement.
{"formula": "BaCuTeF", "space_group": "P4/nmm", "property": "relaxed structure and ground state", "method": {"name": "PBE", "program": "VASP 6.6.1", "in_general": "The crystal is relaxed with density functional theory in VASP, a plane-wave PAW code, using PBE, a GGA functional, with spin. DFT starts from a learned potential's guess (PET-MAD or PET-OMat) where that lies near the starting structure, and from the starting structure too where the guess goes far. A few collinear magnetic orders are tried wherever a moment survives, and the relaxation keeps the starting symmetry unless such an order lowers it. All this is at 0 K, for perfectly ordered crystals, without zero-point energy, spin–orbit coupling, a Hubbard U or long-range dispersion forces. VASP gives the energies, forces and stresses, and our own optimiser moves the atoms and the cell, with the stress corrected for the finite cutoff.", "caveats": ["Spin–orbit coupling, which is left out, may narrow this gap. In our tests on 257 tellurides, pooled over methods from PBE and r²SCAN to hybrids and G₀W₀, it took 0.2 eV off the gap in the median, and up to 0.6."]}, "structure": {"origin_choice": 2, "cell": {"a": 4.434, "c": 9.528}, "sites": [["Ba", "2c", 0.25, 0.25, 0.3426], ["Cu", "2a", 0.75, 0.25, 0], ["Te", "2c", 0.25, 0.25, 0.8399], ["F", "2b", 0.75, 0.25, 0.5]], "relaxed_in": "PBE", "starting_structure": "a calculated one from the Materials Project", "before_relaxation": {"space_group": "P4/nmm", "origin_choice": 2, "cell": {"a": 4.449, "c": 9.527}, "sites": [["Ba", "2c", 0.25, 0.25, 0.3412], ["Cu", "2a", 0.75, 0.25, 0], ["Te", "2c", 0.25, 0.25, 0.8409], ["F", "2b", 0.75, 0.25, 0.5]]}}, "values": {"volume_Å3_per_atom": 23.42, "density_g_per_cm3": 6.16, "formation_energy_eV_per_atom": -1.935, "band_gap_eV": 1.0, "least_direct_gap_eV": 1.0, "magnetic_order": "none"}, "notes_on_the_results": {"notes": ["Relaxed BaCuTeF: space group P4/nmm, 8 atoms in the primitive cell, 23.42 Å³ per atom, 6.16 g/cm³", "Neighbours: Ba has 4 F at 2.68 Å and 4 Te at 3.59 Å [BaF₄Te₄ square antiprism]. Cu has 4 Te at 2.69 Å and 4 Cu at 3.14 Å [CuTe₄ tetrahedron]. Te has 4 Cu at 2.69 Å and 4 Ba at 3.59 Å. F has 4 Ba at 2.68 Å. The shortest Ba–Cu distance is 3.95 Å.", "Formation energy: −1.935 eV per atom, from bcc Ba (space group Im-3m), fcc Cu (space group Fm-3m), trigonal Te (space group P3_121) and F₂ molecules.", "Magnetism: no moments survive from a start with parallel spins.", "Band gap (PBE): 1.00 eV, direct, at Γ. Spin–orbit coupling, which is left out, may narrow this gap. In our tests on 257 tellurides, pooled over methods from PBE and r²SCAN to hybrids and G₀W₀, it took 0.2 eV off the gap in the median, and up to 0.6."]}, "run_times": {"this_calculation": ["VASP, PBE single point, 3 runs (8 atoms): from 20 s (100 k-points) to 30 s (128 k-points) on 16 vCPUs (Intel Xeon), summing to 72 s.", "The learned potential PET-OMat, finite-difference Hessian to precondition DFT's relaxation (8 atoms): 8 s on 4 vCPUs (AMD EPYC).", "VASP, PBE relaxation (8 atoms, 64 k-points, 2 steps): 36 s on 16 vCPUs (Intel Xeon).", "VASP, PBE single point with band energies (8 atoms, 100 k-points, bands at 100 k-points): 59 s on 16 vCPUs (Intel Xeon).", "Together these used 45 vCPU-minutes."]}}